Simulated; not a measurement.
{"formula": "CaPdAu3", "space_group": "Cmcm", "property": "Mössbauer parameters", "of": {"nucleus": "197Au"}, "method": {"name": "r²SCAN", "program": "dft", "known_error": "Those of linear gold(I) were 11 to 38% too small, and those of square-planar gold(III) up to 1.9 mm/s off, most of all where the measured one is near zero."}, "notes": ["Spin–orbit coupling is left out, which can move the gradients at and beside Au. In our tests it moved some heavy elements' by next to nothing, and Bi's in Bi₂Se₃ by over half.", "Where the asymmetry is near 1, the signs and Vzz's axis say little.", "The line was fitted to shifts from −1.47 to +2.45 mm/s, so one outside that range may be further off."], "structure": {"cell": {"a": 5.533, "b": 13.423, "c": 5.424}, "sites": [["Ca", "4c", 0, 0.4059, 0.25], ["Pd", "4a", 0, 0, 0], ["Au", "4c", 0, 0.8202, 0.25], ["Au", "8g", 0.247, 0.6433, 0.25]], "relaxed_in": "r²SCAN", "starting_structure": "a calculated one from the Alexandria database"}, "values": {"sites": {"Au1": {"isomer_shift_mm_per_s": null, "quadrupole_splitting_mm_per_s": 3.47, "Vzz_1e21_V_per_m2": 29.4, "asymmetry": 0.85, "Vzz_axis": "along a"}, "Au2": {"isomer_shift_mm_per_s": null, "quadrupole_splitting_mm_per_s": -2.95, "Vzz_1e21_V_per_m2": -27.8, "asymmetry": 0.04, "Vzz_axis": "at 29° to its shortest bond (to Au)"}}}, "ground_state": {"method": "r²SCAN", "program": "dft", "energy_above_hull_meV_per_atom": 37, "magnetic_order": "none"}, "notes_on_the_results": {"notes": ["The parameters are for atoms at rest. Velocities are for the γ ray of 77.3 keV. The splitting has the sign of eQVzz, for the ground level's tabulated quadrupole moment Q of +547 mb (Stone, IAEA, INDC(NDS)-0833, 2021). A site's number counts its element's sites in the structure's order.", "At Au1 the isomer shift comes out as +2.82 mm/s.", "At Au2 the isomer shift comes out as +2.70 mm/s.", "By Löwdin's projections in the DFT code, Au1's d orbitals hold 9.75 electrons, and dxy + dx²−y² − (dxz + dyz)/2 − dz² is +0.01, with z along the axis of Vzz; Au2's d orbitals hold 9.73 electrons, and dxy + dx²−y² − (dxz + dyz)/2 − dz² is +0.04, with z along the axis of Vzz. These counts move charge from anions to cations, so they compare only between sites with like neighbours, and to about 0.03 electron. A positive imbalance makes Vzz more positive, but uneven p orbitals, which aren't counted, often outweigh it.", "The isomer shift is against a source in Pt, from the density at the nucleus by a straight line that is fitted to the measured shifts of 12 sites. It misses those by nearly a fifth of their range, so the shift isn't given as a value."]}, "run_times": {"this_property": ["r²SCAN single point with electric field gradients (10 atoms, 1,944 k-points): 47 s on 16 vCPUs (Intel Xeon).", "r²SCAN single point with electric field gradients on a coarser k-mesh as a check (10 atoms, 900 k-points): 1.8 min on 4 vCPUs (Intel Xeon).", "r²SCAN single point (10 atoms, 480 k-points): 42 s on 4 vCPUs (AMD EPYC).", "Together these used 23 vCPU-minutes."]}}